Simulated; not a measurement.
{"formula": "CdGa4As4Se", "space_group": "R3m", "property": "point defect", "of": {"defect": "Sm on Cd's site"}, "method": {"name": "HSE06 supercell at one k-point, with the atoms held where r²SCAN left them after a search in PBEsol, and corrected for its size, with the 4f electrons of Sm held in the core, as many as Sm³⁺ has", "program": "VASP 6.6.1, with our DFT code for the band gap and the permittivities, and pydefect 0.10.1 for the correction", "known_error": "This sort of defect wasn't checked systematically, but donors' levels deeper than 0.1 eV were 0.3 eV from measured ones on average, and anion vacancies' 0.5 eV; any level at which the 4f shell of Sm gains or loses an electron is missing, and so is any charge that needs one."}, "notes": ["Charges from +1 to −1 were calculated, in a supercell of 70 atoms whose images lie 10.7 Å apart. There, at one mean-value k-point, away from Γ, VASP relaxed ten defect structures with PBEsol, and then, with r²SCAN, the best at each charge that the defect held. A relaxation stops, often at its first step in the second functional, once it is predicted to gain under 4 meV more in the first or 8 meV in the second, and that gain is counted. One that runs out of steps may have up to 50 meV left. The size correction (after Kumagai and Oba) uses a static permittivity of 13.3 to 13.4 by axis.", "Only the nearest neighbours are listed, so longer bonds may be left out.", "A shallow level's depth isn't the hybrid's own, since the model takes its mass and permittivity from the study in r²SCAN."], "caution": "Some of these results are doubtful; see the notes after them.", "structure": {"cell": {"a": 4.042, "c": 50.452}, "sites": [["Cd", "3a", 0, 0, 0], ["Ga", "3a", 0, 0, 0.1964], ["Ga", "3a", 0, 0, 0.4004], ["Ga", "3a", 0, 0, 0.5941], ["Ga", "3a", 0, 0, 0.7984], ["As", "3a", 0, 0, 0.0513], ["As", "3a", 0, 0, 0.2453], ["As", "3a", 0, 0, 0.4493], ["As", "3a", 0, 0, 0.8473], ["Se", "3a", 0, 0, 0.6422]], "relaxed_in": "r²SCAN", "starting_structure": "a calculated one from the Materials Project"}, "values": {"host_band_gap_eV": 1.11, "stable_charges": [1, 0], "transition_levels": [{"charges": "+1/0", "above_valence_band_eV": 1.11, "below_conduction_band_eV": 0.0, "kind": "shallow donor"}]}, "ground_state": {"method": "r²SCAN", "program": "our DFT code", "energy_above_hull_meV_per_atom": 24, "magnetic_order": "none"}, "notes_on_the_results": {"notes": ["VASP then ran HSE06 on two of the defect's structures and on the perfect cell, with the atoms held. Those are the states that were stable in r²SCAN or might become so, and the hybrid hasn't tested any other charge. The valence-band top is the perfect cell's highest level, moved by r²SCAN's step from its k-point to the true top, and the gap of 1.1 eV is HSE06's by our DFT code.", "As the Fermi level rises through the gap, the defect's charge goes from +1 to 0. (+1/0) is shallow: no deeper state of its electron was found, and a hydrogen-like model with a calculated band mass of 0.072 free-electron masses binds it by under 0.01 eV. No negative state was found to be stable in the gap.", "Counting from the valence-band top, the study from r²SCAN's energies, in the same gap, has (+1/0) shallow, under 0.01 eV from the conduction-band bottom by a hydrogen-like model.", "At a charge of +1, it has 3 Se at 2.74 Å and 1 As at 2.81 Å, where Cd had 1 As at 2.59 Å and 3 Se at 2.64 Å.", "In HSE06 some of the charge is in a band at a charge of 0, so that state is left out.", "The 4f electrons of Sm are held in the core, so any band edge, level or trapping that they would bring is left out. At a charge of −1 the extra electrons spread widely from each of the search's usual starting structures that settled in PBEsol, whose conduction band lies too low. So four distorted starting structures were relaxed again at a k-point where that band lies 0.50 eV higher. None gave a settled structure with those electrons localised in the gap. A DX centre isn't ruled out.", "These further numbers aren't settled. A state at a charge of 0 isn't counted, since some of the charge is in a band. If it is counted, then by HSE06's own states, at +1 and 0, (+1/0) lies 0.61 eV inside the conduction band. The energy of so spread an electron depends on the cell. At its one k-point, the perfect crystal's lowest empty level lies 0.87 eV above the conduction-band bottom, and the electron gains up to 0.08 eV by exchange with itself.", "The remaining notes are on the crystal's structure and ground state.", "At its size, the gap in r²SCAN is typically 20 to 40% too narrow, by our tests, and can be under half the real one."]}, "run_times": {"this_property": ["Our DFT code, r²SCAN single point (10 atoms, 49 k-points): 10 s on 4 vCPUs (AMD EPYC).", "Our DFT code, HSE06 single point with band energies (10 atoms, 100 k-points, bands at 1 k-point): 60 min on 16 vCPUs (AMD EPYC).", "Our DFT code, r²SCAN single point with band energies (10 atoms, 100 k-points, bands at 4 k-points): 12 s on 4 vCPUs (AMD EPYC).", "Our DFT code, r²SCAN DFPT Γ-point phonons, permittivity and Born charges with their ground state (10 atoms, 196 k-points, further k-points of its own for the field's response): 2.5 min on 16 vCPUs (AMD EPYC).", "pydefect, finite-size charge corrections, 10 runs: 2 to 3 s each on 4 vCPUs (AMD EPYC), summing to 23 s.", "Its runs, timed or not, include those on the perfect crystal, and the semilocal search for the defect's structures."]}}